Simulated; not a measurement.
{"formula": "EuSi7N10", "space_group": "Pc", "property": "magnetic ground state among collinear orders", "method": {"name": "r²SCAN", "program": "dft", "known_error": "On compounds whose moments are Eu's in our tests, it told rightly whether a magnet has a net moment or is an antiferromagnet in 40 of 65, gave a net moment to 25 of the 51 antiferromagnets, and gave moments to all 6 that have no magnetic order. Its competing phases and elements may have used any of our builds. Put on one zero, their energies agreed within 0.13 meV per atom in nine of ten, but about one magnetic run in fifty ended in another state."}, "notes": ["The moments are spins alone, and a site's is that within a sphere whose radius is about 0.4 of its atom's shortest bond.", "r²SCAN can make the volume of a compound of divalent Eu 5% too small.", "r²SCAN puts europium's filled 4f states too high, so the real gap may be much wider than r²SCAN's."], "caution": "Some of these results are doubtful; see the notes after them.", "structure": {"cell": {"a": 6.826, "b": 6.737, "c": 9.61, "beta": 106.05}, "sites": [["Eu", "2a", 0.015, 0.0415, 0.0145], ["Si", "2a", 0.1053, 0.3758, 0.3583], ["Si", "2a", 0.2896, 0.3659, 0.6754], ["Si", "2a", 0.4163, 0.0253, 0.3406], ["Si", "2a", 0.4707, 0.3707, 0.9803], ["Si", "2a", 0.6017, 0.0262, 0.6521], ["Si", "2a", 0.6586, 0.3802, 0.2843], ["Si", "2a", 0.8456, 0.3957, 0.5941], ["N", "2a", 0.0677, 0.3799, 0.535], ["N", "2a", 0.2069, 0.1552, 0.3364], ["N", "2a", 0.2514, 0.417, 0.8434], ["N", "2a", 0.3867, 0.132, 0.6911], ["N", "2a", 0.4565, 0.4616, 0.1442], ["N", "2a", 0.5076, 0.1177, 0.9963], ["N", "2a", 0.6359, 0.1297, 0.3037], ["N", "2a", 0.668, 0.4984, 0.4435], ["N", "2a", 0.7987, 0.166, 0.645], ["N", "2a", 0.8759, 0.4222, 0.2293]], "relaxed_in": "r²SCAN", "starting_structure": "a calculated one from the Open Quantum Materials Database"}, "values": {"magnetic_order": "ferromagnetic", "kind_of_order_is_decided_in_this_method": false, "net_moment_μB_per_formula_unit": 7.0, "magnetisation_T": 0.38, "site_moments_μB": {"Eu": 6.82}, "list_of_orders": [{"order": "parallel spins", "energy_meV_per_magnetic_atom": 0}, {"order": "spins opposed in half of the Eu–Eu pairs at 4.84 Å, none at 6.74 Å and none at 6.83 Å", "energy_meV_per_magnetic_atom": 0.1}, {"order": "spins opposed in none of the Eu–Eu pairs at 4.84 Å, all at 6.74 Å and none at 6.83 Å", "energy_meV_per_magnetic_atom": 0.2}, {"order": "spins opposed in none of the Eu–Eu pairs at 4.84 Å, none at 6.74 Å and all at 6.83 Å", "energy_meV_per_magnetic_atom": 0.2}, {"order": "spins opposed in all of the Eu–Eu pairs at 4.84 Å, none at 6.74 Å and none at 6.83 Å", "energy_meV_per_magnetic_atom": 0.3}]}, "ground_state": {"method": "r²SCAN", "program": "dft", "energy_above_hull_meV_per_atom": 27}, "notes_on_the_results": {"notes": ["By their coarse meshes of k-points, the list's energies can be several meV off.", "The lowest orders that were compared lie within 1 meV per magnetic atom of each other, so in this method the crystal would order only below about 10 K, if at all, unless other pairs of spins couple more strongly.", "The magnetic order is undecided, since the lowest states are too close to rank with confidence. One of them has opposed spins and no net moment, and the values are for another.", "This is the lowest state found from 12 collinear starts. The list's distances and energies, per Eu, are from rougher runs with fewer k-points, on the structure relaxed from parallel spins. The gap depends on the order: in r²SCAN and on the same k-points, another state, with opposed spins and no net moment, has a gap that is 0.12 eV wider. The list leaves out further states, from +0.3 up."]}}